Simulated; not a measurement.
{"material": "amorphous B₅₀Si₅₀ oxynitride with 30% N", "nominal_atomic_percent": {"B": 19.83, "N": 18.1, "O": 42.24, "Si": 19.83}, "how_its_cells_were_made": "The learned potential PET-MAD-S 1.6 cooled 6 melts of about 100 atoms (starting temperature 4100 to 4500 K) at 110 to 120 K/ps, with its pressure corrected to DFT's, to 45% of their starting temperature, and then to 300 K in a few ps. VASP, in r²SCAN+rVV10 without spin, then relaxed each glass's atoms and volume at 0 K. Springs kept the hot anions from pairing. So fast a quench leaves more disorder than a real glass has, and the composition may really crystallise or unmix.", "caution": "Some of these results are doubtful; see the notes after them.", "cell": "Number 4 of 6. One cell's values scatter about the glass's.", "atoms_in_the_cell": {"B": 20, "N": 18, "O": 43, "Si": 20}, "structure": {"method": "A learned potential's quench, last relaxed in r²SCAN+rVV10 by our DFT code.", "cubic_cell_side_angstrom": 10.735, "positions_angstrom": {"B": [[4.71, 8.56, 6.8], [10.66, 3.79, 0.07], [7.58, 2.7, 5.07], [2.11, 9.21, 4.37], [0.31, 0.19, 4.07], [10.27, 1.73, 7.8], [4.6, 2.91, 8.4], [8.56, 6.92, 1.43], [9.8, 5.93, 10.06], [9.01, 4.62, 5.62], [6.82, 2.8, 9.55], [1.38, 7.12, 3.27], [10.5, 8.48, 4.35], [0.39, 4.45, 4.35], [2.83, 4.36, 8.33], [3.25, 7.57, 10.42], [0.98, 1.59, 5.98], [5.28, 4.03, 10.64], [4.39, 0.7, 2.24], [6.5, 9.88, 2.56]], "N": [[1.07, 1.36, 4.56], [4.82, 8.46, 5.34], [5.01, 6.39, 3.28], [5.39, 3.07, 9.63], [1.66, 5.08, 7.89], [5.39, 2.77, 7.17], [5.51, 4.94, 0.78], [3.64, 6.03, 5.9], [10.22, 6.91, 9.08], [3.04, 10.26, 4.6], [7.94, 3.74, 6.0], [6.93, 10.16, 1.05], [0.71, 9.57, 4.37], [9.36, 0.07, 0.05], [5.14, 10.48, 2.97], [3.11, 2.96, 8.49], [2.47, 7.8, 3.98], [0.51, 1.44, 8.87]], "O": [[7.58, 3.43, 8.66], [4.0, 5.15, 8.45], [10.0, 0.32, 3.22], [1.45, 6.28, 2.2], [7.5, 10.36, 3.5], [3.66, 2.24, 4.97], [4.25, 9.66, 7.46], [5.02, 7.52, 7.64], [3.3, 4.59, 2.13], [2.02, 1.22, 6.79], [1.19, 5.25, 5.13], [9.18, 5.88, 6.12], [5.52, 0.01, 9.47], [9.84, 2.73, 0.33], [7.27, 1.81, 10.46], [0.08, 7.36, 3.64], [0.91, 3.92, 3.22], [3.17, 1.26, 2.62], [3.73, 6.91, 0.78], [6.26, 2.63, 4.68], [10.57, 2.13, 6.54], [10.25, 9.51, 8.54], [4.86, 1.18, 1.02], [2.14, 7.12, 9.71], [8.89, 8.27, 1.43], [1.12, 4.03, 0.69], [7.77, 6.35, 2.39], [2.95, 0.35, 9.16], [8.49, 1.8, 4.68], [9.36, 8.47, 5.08], [6.41, 8.48, 2.71], [1.32, 7.3, 7.01], [8.12, 8.63, 9.75], [8.3, 7.96, 7.3], [9.02, 6.09, 0.44], [7.19, 7.01, 4.88], [10.27, 4.67, 9.84], [3.83, 8.76, 10.04], [9.84, 4.17, 4.64], [8.21, 1.76, 2.08], [9.08, 1.14, 8.19], [6.22, 5.36, 7.21], [5.39, 0.39, 5.64]], "Si": [[6.63, 7.06, 3.34], [5.12, 1.99, 5.63], [6.04, 0.51, 0.17], [1.71, 4.68, 2.04], [1.96, 5.9, 6.37], [4.01, 7.12, 4.54], [2.15, 1.52, 8.39], [10.05, 0.23, 9.22], [1.12, 6.63, 8.53], [8.48, 7.32, 5.81], [4.72, 10.04, 4.6], [8.79, 1.59, 0.62], [4.13, 9.98, 9.04], [8.32, 9.41, 0.43], [8.5, 0.84, 3.4], [4.4, 5.75, 1.75], [4.73, 5.99, 7.26], [9.21, 8.23, 8.61], [2.71, 1.15, 4.18], [6.79, 3.85, 7.24]]}}, "density": {"method": "The volume that VASP's r²SCAN+rVV10 gave after the learned potential's quench.", "known_error": "It was 4% from the measured density (root mean square) in 45 oxide glasses and dense films.", "g_per_cm3": 2.31}, "thermal_conductivity": {"method": "Calculated by the harmonic theory of Allen and Feldman, in r²SCAN+rVV10 without spin, by our plane-wave PAW DFT code. That relaxed the cell's atoms again at its volume, to 0.003 eV/Å, and found its force constants by perturbation theory, at 500 eV and Γ. They were interpolated to 4×4×4 wavevectors, with the long-ranged forces of the Born charges. A mode's diffusivity sums its couplings to the others by the heat flux, and we gave that sum's delta function a Gaussian's standard deviation of 1.9 meV, which is four spacings of the lower half of the modes. The modes have Bose–Einstein statistics, and the structure is frozen at every temperature. Anharmonicity, the long free paths of sound waves, any electrons' heat and a film's interfaces are left out.", "known_error": "It usually reads low, and it failed its check on films. For about 55 bulk oxide glasses at room temperature, it gave a median 0.8 of the measured value, and 0.65 to 1.1 for eight in ten. About a quarter of those were measured as diffusivities, which we multiplied by our own heat capacities. For 19 oxide and nitride films the median was 0.8 too, but that range was 0.5 to 1.6, and it predicted the changes between one laboratory's films no better than assuming none. In–Zn and In–Ga–Zn oxides read 0.45 to 0.75, and no oxide of Hf or Zr could be checked. Other temperatures are nearly unchecked, and the cold values can be much lower still, as Si₃N₄'s was at 100 K.", "at_300_k_w_per_m_k": 0.813, "along_x_y_and_z_at_300_k_w_per_m_k": [0.818, 0.78, 0.839], "by_temperature_w_per_m_k": {"100 K": 0.358, "150 K": 0.519, "200 K": 0.642, "250 K": 0.737, "300 K": 0.813, "400 K": 0.924, "500 K": 0.998, "600 K": 1.05}}, "dielectric_response": {"method": "Perturbation theory in r²SCAN+rVV10 by our DFT code, on a shifted 2×2×2 mesh, with the ions' part from the harmonic modes at Γ. One soft mode can dominate that part in a cell.", "known_error": "These weren't themselves checked against measurements. In 356 oxide cells both constants were a median 2% above those of a method in VASP, whose static constant erred by about 25% against measured oxides. That one was 1.6 to 1.8 times too high for five of nine films with much La or Zr, and only 0.4 to 0.6 of the four highest measured constants, those of Nb₂O₅, SrTa₂O₆, LaLuO₃ and a bismuth borate.", "electronic_dielectric_constant": 2.61, "static_dielectric_constant": 4.49, "mean_born_charges_e": {"B": 2.13, "N": -1.95, "O": -1.67, "Si": 3.22}}, "notes_on_the_results": {"caution": ["In this cell, as last relaxed in r²SCAN+rVV10 by our DFT code, boron has only two neighbours within 2 Å at 1 of 20 sites. The learned potential's fast quench often leaves such atoms, which a real glass needn't have. In r²SCAN+rVV10, cells with them typically have a harmonic mode at 1,800 to 2,100 cm⁻¹, which cells without them lack."]}, "run_times": ["r²SCAN+rVV10 relaxation, perturbation theory with a field and Allen–Feldman sums in our DFT code (101 atoms): 291 s on 16 vCPUs (AMD EPYC)."]}